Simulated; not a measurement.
{"formula": "MgHg2Cd2Te5", "space_group": "I-4m2", "property": "spin–orbit splittings at the band edges", "method": {"name": "r²SCAN with spin–orbit coupling", "program": "dft", "known_error": "In our tests on 11 semiconductors with no atom heavier than tellurium, r²SCAN's split-off energies were typically 5% under the measured ones (in Carrier and Wei, arXiv:cond-mat/0403409), while its gaps are usually too narrow, and its spin splittings have had only one test against measurement (Sakano et al., arXiv:1205.3005)."}, "notes": ["The bands, and so the gap, were made self-consistent with spin–orbit coupling, with no atom moved.", "The remaining notes are on the crystal's structure and ground state.", "The ground state's two gaps alone don't show whether spin–orbit coupling has inverted the bands.", "Without spin–orbit coupling, a narrow gap in r²SCAN+rVV10 of a compound of Sb, Te, Hg or Tl can be too wide as well as too narrow.", "With spin–orbit coupling a gap in r²SCAN+rVV10 is usually too narrow, unless the bands are inverted, so it needn't be nearer the real one than the gap without."], "caution": "Some of these results are doubtful; see the notes after them.", "structure": {"cell": {"a": 4.606, "c": 32.43}, "sites": [["Mg", "2a", 0, 0, 0], ["Hg", "4e", 0, 0, 0.1997], ["Cd", "4e", 0, 0, 0.401], ["Te", "2c", 0, 0.5, 0.25], ["Te", "4f", 0, 0.5, 0.0484], ["Te", "4f", 0, 0.5, 0.6491]], "relaxed_in": "r²SCAN+rVV10", "starting_structure": "a calculated one, made by putting other elements into a structure from the Materials Project or the Crystallography Open Database and relaxing it with the learned potential PET-OMat"}, "values": {"r²SCAN_gap_without_the_coupling_eV": 0.69, "r²SCAN_gap_with_the_coupling_eV": 0.46, "valence_top_at": "Γ", "conduction_bottom_at": "Γ", "valence_spin_splitting_meV": 0, "valence_spin_splitting_coefficient_α_eV_Å": 0.12, "conduction_spin_splitting_meV": 0, "conduction_spin_splitting_coefficient_α_eV_Å": 0.11}, "ground_state": {"method": "r²SCAN+rVV10", "program": "dft", "energy_above_hull_meV_per_atom": 4, "magnetic_order": "none"}, "notes_on_the_results": {"notes": ["In so narrow a gap the coupling may have inverted the bands, which this calculation doesn't check.", "Without the coupling, the valence edge at Γ has three levels within 74 meV. With it, the second pair of levels there lies 46 meV lower than the first, and the third 761 meV lower. The closest fit to one threefold level has a split-off energy of 735 meV. That doesn't count as a value, since without the coupling another level lies 815 meV lower, and the coupling here may be strong enough to mingle the two.", "Without the coupling, the conduction edge isn't a threefold level that lies clear of the other bands, so it gets no split-off energy.", "Spins at the valence edge: the band's two branches lie within 1 meV of each other. Near Γ they part by 2αk, with a linear coefficient α of 0.12 eV Å across [0 0 1] and next to nothing along it. The two branches carry next to no spin.", "Spins at the conduction edge: the band's two branches lie within 1 meV of each other. Near Γ they part by 2αk, with a linear coefficient α of 0.11 eV Å across [0 0 1] and next to nothing along it. The spins turn the opposite way to k as k goes round the point, in Dresselhaus's pattern. Their component along any one axis makes up at most 50% of their squared length, with each direction of k weighted by its splitting squared."]}, "run_times": {"this_property": ["r²SCAN single point, 2 runs (10 atoms): 13 s (25 k-points) and 37 s (128 k-points) on 4 vCPUs (Intel Xeon).", "r²SCAN single point with band energies, 2 runs (10 atoms, 81 k-points): 24 s (bands at 3 k-points) and 53 s (bands at 53 k-points) on 4 vCPUs (AMD EPYC).", "r²SCAN+SOC single point with band energies (10 atoms, 49 k-points, with a search for the band edges): 2.7 min on 16 vCPUs (AMD EPYC).", "Together these used 51 vCPU-minutes."]}}